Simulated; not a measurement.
{"formula": "Sc5ZrNi4", "space_group": "P4/mmm", "property": "Bader charges", "method": {"name": "r²SCAN, with Bader's analysis of the density", "program": "our DFT code", "known_error": "In our tests on over 100 crystals, our DFT code's and VASP's mean charges of an element differed by 0.01 e in the median, and by about 0.3 e at most, in perchlorates, where our DFT code's match a calculation with all the electrons."}, "notes": ["Sites are numbered by element in the order of the structure's list, and are given only where an element's atoms differ by 0.05 e or more.", "A Bader charge is not an oxidation state: in a salt it's usually smaller, and in an alloy it also counts how the atoms share the space.", "Our own script averages the atoms' charges, and gives any maximum of the density on a bond between two like atoms of a non-metal or metalloid to those atoms.", "Electrons between the atoms, as in an electride, count as an atom's unless the density has a maximum there."], "caution": "The crystal's structure or ground state is in some doubt; see the notes after the results.", "values": {"mean_charges_e": {"Sc": 1.41, "Zr": -0.74, "Ni": -1.57}, "charges_of_unlike_sites_e": {"Sc1": 1.49, "Sc2": 1.49, "Sc3": 1.29, "Ni1": -1.48, "Ni2": -1.66}, "mean_basin_volumes_Å3": {"Sc": 11.6, "Zr": 29.7, "Ni": 21.1}}, "structure": {"cell": {"a": 3.158, "c": 17.252}, "sites": [["Sc", "1a", 0, 0, 0], ["Sc", "2g", 0, 0, 0.1826], ["Sc", "2g", 0, 0, 0.3634], ["Zr", "1d", 0.5, 0.5, 0.5], ["Ni", "2h", 0.5, 0.5, 0.0914], ["Ni", "2h", 0.5, 0.5, 0.2727]], "relaxed_in": "r²SCAN", "starting_structure": "a calculated one from the Alexandria database"}, "ground_state": {"method": "r²SCAN", "program": "our DFT code", "energy_above_hull_meV_per_atom": 38, "magnetic_order": "antiferromagnetic", "kind_of_order_is_decided_in_this_method": false}, "notes_on_the_results": {"notes": ["The remaining notes are on the crystal's structure and ground state.", "The magnetic order is undecided, since the lowest states are too close to rank with confidence. Only some starts reach its moments, and DFT often gives such a metal moments that the real one lacks, so this one's may not be real."]}, "run_times": {"this_property": ["Our DFT code, r²SCAN single point with Bader charges (20 atoms, 256 k-points, spin-polarised): 3.0 min on 16 vCPUs (AMD EPYC)."]}}